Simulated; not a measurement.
{"formula": "MnB2", "space_group": "P6/mmm", "property": "relaxed structure and ground state", "method": {"name": "optB86b-vdW", "program": "VASP 6.6.1", "in_general": "The crystal is relaxed with density functional theory in VASP, a plane-wave PAW code, using optB86b-vdW, a nonlocal van der Waals functional, with spin. DFT starts from a learned potential's guess (PET-MAD or PET-OMat) where that lies near the starting structure, and from the starting structure too where the guess goes far. A few collinear magnetic orders are tried wherever a moment survives, and the relaxation keeps the starting symmetry unless such an order lowers it. All this is at 0 K, for perfectly ordered crystals, without zero-point energy, spin–orbit coupling or a Hubbard U. VASP gives the energies, forces and stresses, and our own optimiser moves the atoms and the cell, with the stress corrected for the finite cutoff.", "caveats": ["This functional's exchange is a GGA's, which makes a magnetic insulator's gap far too narrow, or closes it. In our test rev-vdW-DF2 gave NiCl₂ 1.0 eV, where HSE06 gave 4.2."]}, "notes": ["This functional's exchange is a GGA's, which makes a magnetic insulator's gap far too narrow, or closes it. In our test rev-vdW-DF2 gave NiCl₂ 1.0 eV, where HSE06 gave 4.2."], "structure": {"cell": {"a": 2.993, "c": 2.943}, "sites": [["Mn", "1a", 0, 0, 0], ["B", "2d", "1/3", "2/3", 0.5]], "relaxed_in": "optB86b-vdW", "starting_structure": "a measured one from the Crystallography Open Database", "before_relaxation": {"space_group": "P6/mmm", "cell": {"a": 3.007, "c": 3.037}, "sites": [["Mn", "1a", 0, 0, 0], ["B", "2d", "1/3", "2/3", 0.5]]}}, "values": {"volume_Å3_per_atom": 7.61, "density_g_per_cm3": 5.57, "formation_energy_eV_per_atom": -0.316, "band_gap_eV": 0.0, "magnetic_order": "antiferromagnetic", "net_spin_moment_μB_per_formula_unit": 0.0, "largest_atomic_spin_moment_μB": 2.2}, "measured": ["Measured at an unlisted temperature: a = 3.007 Å and c = 3.037 Å (Acta Chemica Scandinavica, 1960; COD 9015638). The relaxed volume is 4.0% smaller."], "notes_on_the_results": {"notes": ["Relaxed MnB₂: space group P6/mmm, 3 atoms in the primitive cell, 7.61 Å³ per atom, 5.57 g/cm³", "Neighbours: Mn has 12 B at 2.27 Å and 8 Mn (2 at 2.94 and 6 at 2.99 Å). B has 3 B at 1.73 Å and 6 Mn at 2.27 Å.", "Formation energy: −0.316 eV per atom, from antiferromagnetic γ-Mn (space group I4/mmm, not its usual form) and α-rhombohedral B (space group R-3m).", "Magnetism: antiferromagnetic, with no net moment. Spins are opposed in all of the Mn–Mn pairs at 2.94 Å and in none at 2.99 Å. The spins form alternating (001) layers, 2.9 Å apart. The moments within atomic spheres, whose radii are about 0.4 of each atom's shortest bond and so grow with it, are Mn ±2.20 μB.", "This is the lowest state found from 13 collinear starts. On the structure relaxed from parallel spins, rougher runs with fewer k-points give the states these energies in meV per Mn, by the share of Mn–Mn pairs that are opposed: this order (all at 2.92 Å, none at 2.98 Å and none at 5.16 Å), −63; half at 2.92 Å, none at 2.98 Å and none at 5.16 Å, −8.4; parallel (1.7 μB on Mn), 0; none at 2.92 Å, 1/3 at 2.98 Å and 2/3 at 5.16 Å (1.7 μB on Mn), +61. With each relaxed and with the full k-points, this state lies 67 meV per Mn below parallel spins. The list leaves out further states, from +151 up.", "Band gap (optB86b-vdW): none, so it is a metal. Its electrons could fill whole bands, but these overlap the next by at least 0.72 eV. The density of states at the Fermi level, averaged over about 0.1 eV, is 0.18 per eV per atom."]}, "run_times": {"this_calculation": ["VASP, optB86b-vdW single point, 21 runs: from 11 s (3 atoms, 11×11×11 k-mesh, light settings) to 1.8 min (12 atoms, 432 k-points, spin-polarised, light settings) on 16 vCPUs, summing to 14 min.", "The learned potential PET-OMat, finite-difference Hessian to precondition DFT's relaxation, 5 runs: from 7 s (3 atoms) to 10 s (6 atoms) on 4 vCPUs, summing to 43 s.", "VASP, optB86b-vdW relaxation, 5 runs (spin-polarised): from 44 s (3 atoms, 10×10×10 k-mesh, 3 steps) to 6.8 min (6 atoms, 500 k-points, 3 steps) on 16 vCPUs, summing to 14 min.", "VASP, optB86b-vdW single point with band energies (6 atoms, 1,183 k-points, bands at 196 k-points, spin-polarised): 96 s on 16 vCPUs (AMD EPYC).", "Together these used 7.9 vCPU-hours."]}}